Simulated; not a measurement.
{"stack_from_the_bottom_up": "Rh(111) | 7 atomic planes of Ta-terminated rock-salt TaN(111) | Cu(111)", "subject": "The electrical resistance and the adhesion of a thin crystalline layer between two conductors, as at the floor of a via in a chip's wiring.", "series": ["Rh(111) | 7 atomic planes of Ta-terminated rock-salt TaN(111) | another conductor (what changes is that conductor, and with it the match of the lattices)", "Cu(111) | 7 atomic planes of Ta-terminated rock-salt TaN(111) | another conductor (what changes is that conductor, and with it the match of the lattices)"], "method": {"structure": "Plane-wave PAW r²SCAN in our DFT code, at 0 K, with a smooth cutoff centred on 510 eV and no spin–orbit coupling. The slab has 187 atoms and 74 Å², with vacuum beyond it and a dipole correction. Its crystals share one plane lattice, at which each bulk was relaxed along the normal. Each lead's outer planes keep that bulk's spacing, and the upper ones move as one block. The rest was relaxed with 12 k-points in the plane and 0.2 eV of Gaussian smearing, without spin.", "search": "The learned potentials PET-MAD-XS and PET-MAD proposed forms, in 900 relaxations and short anneals. Those varied each crystal's translation and twin, and the number of each lead's atoms at its face (by whole formula units), which come from or go to its bulk. The first, independent searches ended 0.00 and 0.02 J/m² over PET-MAD's lowest, and others went on from their forms, so a lower one may well exist. r²SCAN relaxed 7 forms, and the lowest that kept both leads' crystals whole is given, whose start PET-MAD had put 0.28 J/m² over its own. The faces, their terminations and orientation, and the repeat were chosen, and not searched. The interfaces were kept sharp, so mixing and reaction weren't tried. A separate search, which let N move, follows the structure.", "resistance": "Landauer transmission at zero bias between two semi-infinite perfect crystals, from plane-wave PAW DFT in our DFT code, in r²SCAN, PBEsol and LAK (the meta-GGA of Lebeda, Aschebrock and Kümmel), all on one structure. The junction's potential comes from a slab of 312 atoms, with about 15 Å or more of each crystal, k-points that span 38 Å or more, a Gaussian smearing of 0.1 eV and no search for lower electronic states. Each crystal's potential comes from a bulk run of its own. The plane waves fade out smoothly around 510 eV in r²SCAN, 480 eV in PBEsol and 570 eV in LAK. The conductance per area, G, is averaged over the electrons' energies at 300 K, with the atoms at rest, and is summed over 74 inequivalent k-points in r²SCAN, on a fixed mesh of 12×12. With G₁ and G₂ the perfect crystals' ballistic conductances, the specific resistance is 1/G − (1/G₁ + 1/G₂)/2, a formula that takes the arriving electrons' directions to be randomised. 1 fΩ m² is 10⁻¹⁵ Ω m².", "adhesion": "The work of adhesion parts two materials. A bare lead is left with a perfect, pure face, for which any atoms come from or go to its bulk, and a film stays on its other side. Each half keeps the stack's plane lattice, and was shaken and relaxed by r²SCAN, with no search for reconstructions. The energies are single points with 24 k-points and 0.15 eV of smearing, extrapolated to none, each with a search for lower electronic states, which tries other magnetic orders in r²SCAN only. PBEsol and RPBE use r²SCAN's structures, scaled evenly to their own mean volume of the two leads."}, "checks_and_errors": {"resistance": "This method missed its lab check. On sharp joins of 27 pairs of elemental metals, the main method differed from the resistances measured in cold, mostly sputtered multilayers by a factor of 1.8 on average, with 16 too high, and several off by over threefold. A magnet counted by a quarter of the sum of its two spins' resistances. Without the 4 pairs that mix most in those samples the mean factor was 1.6. Where two pairs' measurements differ by over 75%, it ordered them rightly 83% of the time. Through a layer of h-BN it was many orders of magnitude under the one measurement, whose transferred sheet may not have been in clean contact. We found no usable measurement for a conducting liner, a residue or a compound's join. As a second code, SIESTA with TBtrans repeated 88 of our smaller junctions in PBEsol, on the same structures and by the same formula. Of those, 53 had a liner or residue, and 81 were drawn at random. It gave no result on 2 more. It hadn't finished 2 more. Our DFT code's whole resistance differed from SIESTA's by a median 1.9%, and by at most 17%.", "adhesion": "Works of adhesion missed our lab check, on 12 similar pairs, nearly all with Cu. Clean cells at 0 K differed from the measurements, most of which were made hot, by 99% of their size on average (10 too high).", "our_tests_of_these_stacks": "In 12 stacks, longer leads with refined k-points moved the resistance by under 4%, but by 9% through graphene. In eight, denser k-points moved the work by under 1%. Relaxing 4 Å more of each lead moved the work by up to 3%, and the resistance by up to 4% in six joins and by 5, 9 and 21% through three crystalline films. In 11 such stacks drawn at random, a search of twice the effort from another seed found a form over 0.01 J/m² lower once, by 0.08 J/m². The match matters more: Mo(001) | TiN(001) | Mo(001) had about three times the resistance and twice the adhesion with Mo[100] along TiN[110], atom for atom, as with their cube axes aligned, at 8:9 cells.", "limits": "The film has no vacancies or grain boundaries, and its atoms are at rest, so it lacks a real film's own resistivity, and its resistance needn't rise with its thickness. A real liner is often amorphous, off its formula or oxidised. A small repeat has no widely spaced misfit dislocations, and fixes the crystals' orientation and strain. The given work keeps TaN's Ta face ideal, both in the stack and bare, though the bare face is only a local minimum. "}, "layers_in_r²SCAN": {"lower Rh": {"crystal": "fcc", "surface_cells": 12, "principal_strains_in_the_plane_percent": [-1.0, -1.0], "strain_along_the_normal_percent": 0.6}, "TaN": {"crystal": "rock salt", "surface_cells": 9, "principal_strains_in_the_plane_percent": [-1.2, -1.2], "height_from_its_lowest_atom_to_its_highest_A": 9.41, "mean_and_largest_distance_of_an_atom_from_its_crystal's_site_A": [0.19, 1.58], "least_angle_between_its_closest_rows_of_metal_atoms_and_those_of_the_crystal_below_deg": 30}, "upper Cu": {"crystal": "fcc", "surface_cells": 13, "principal_strains_in_the_plane_percent": [1.1, 1.1], "strain_along_the_normal_percent": -0.8, "least_angle_between_its_closest_rows_of_metal_atoms_and_those_of_the_crystal_below_deg": 14}, "atoms_added_to_the_lower_and_the_upper_lead's_perfect_face": [-1, 0]}, "resistance": {"by_method": {"r²SCAN": {"specific_resistance_fOhm_m2": 2.49, "conductance_per_fOhm_m2": 0.3163, "perfect_crystal's_ballistic_conductance_per_fOhm_m2": {"lower Rh": 2.25, "upper Cu": 1.11}, "percent_of_channels_reflected": {"lower Rh": 85.9, "upper Cu": 71.6}, "percent_that_must_reflect_for_want_of_a_channel_at_the_same_wavevector_of_this_cell": {"lower Rh": 51.0, "upper Cu": 0.0}, "change_in_the_resistance_on_every_other_k_point_percent": 0.6}, "PBEsol": {"specific_resistance_fOhm_m2": 2.34, "conductance_per_fOhm_m2": 0.3315, "perfect_crystal's_ballistic_conductance_per_fOhm_m2": {"lower Rh": 2.23, "upper Cu": 1.11}, "percent_of_channels_reflected": {"lower Rh": 85.2, "upper Cu": 70.2}, "percent_that_must_reflect_for_want_of_a_channel_at_the_same_wavevector_of_this_cell": {"lower Rh": 50.0, "upper Cu": 0.0}, "change_in_the_resistance_on_every_other_k_point_percent": 1.0}, "LAK": {"specific_resistance_fOhm_m2": 2.55, "conductance_per_fOhm_m2": 0.3103, "perfect_crystal's_ballistic_conductance_per_fOhm_m2": {"lower Rh": 2.27, "upper Cu": 1.11}, "percent_of_channels_reflected": {"lower Rh": 86.3, "upper Cu": 72.2}, "percent_that_must_reflect_for_want_of_a_channel_at_the_same_wavevector_of_this_cell": {"lower Rh": 51.0, "upper Cu": 0.0}, "change_in_the_resistance_on_every_other_k_point_percent": 0.6}}, "range_across_methods_as_percent_of_their_mean": 8.6, "what_it_adds_to_a_via_of_10_by_10_nm_in_r²SCAN_ohm": 24.9}, "adhesion": {"lower Rh | TaN": {"work_of_adhesion_J_m2": {"r²SCAN": 5.9, "PBEsol": 6.04, "RPBE": 5.1}, "work_functions_of_the_parted_faces_in_r²SCAN_eV": {"lower half": 5.17, "upper half": 4.97}}, "TaN | upper Cu": {"work_of_adhesion_J_m2": {"r²SCAN": 4.01, "PBEsol": 4.31, "RPBE": 3.28}, "work_functions_of_the_parted_faces_in_r²SCAN_eV": {"lower half": 4.96, "upper half": 4.8}}}, "with_copper_for_comparison": {"Cu(111) | 7 atomic planes of Ta-terminated rock-salt TaN(111) | Cu(111)": {"specific_resistance_fOhm_m2": {"r²SCAN": 2.15, "PBEsol": 2.08, "LAK": 2.22}, "least_work_of_adhesion_J_m2": {"r²SCAN": 4.02, "PBEsol": 4.27, "RPBE": 3.26}, "notes": ["These values are for the TaN's ideal Ta face. The lowest form that we found with N moved out from beneath such a face (2 N at the lower face and 2 N at the upper face, where each plane has 9 sites) is 0.63 J/m² lower in r²SCAN (8% of the two interfaces' summed works). Its resistance in fΩ m² is 3.26 in r²SCAN, 3.02 in PBEsol and 3.39 in LAK. Parting that form where it has such N takes 3.08 and 3.06 J/m² in r²SCAN, counted to bare TaN that keeps the moved N, and not to the ideal bare face, which mostly lies higher. That form also has the other twin and another number of atoms at a conductor's face."]}}, "bonds_and_charges_in_r²SCAN": {"lower Rh | TaN": {"spacing_of_the_two_first_layers_A": 2.03, "their_ranges_of_heights_A": [0.31, 1.7], "pairs_of_the_two_materials": {"Rh-N": {"shortest_A": 3.28}, "Rh-Ta": {"shortest_A": 2.39, "within_3.44_A": {"per_nm2": 49.0, "mean_A": 2.81}}}, "atoms_at_the_interface": {"lower Rh": {"Rh": {"atoms": 11, "mean_bader_charge_e": -0.5, "mean_hirshfeld_moment_muB": -0.01}}, "TaN": {"Ta": {"atoms": 9, "mean_bader_charge_e": 1.53, "mean_hirshfeld_moment_muB": 0.0}}}}, "TaN | upper Cu": {"spacing_of_the_two_first_layers_A": 2.2, "their_ranges_of_heights_A": [0.34, 0.56], "pairs_of_the_two_materials": {"N-Cu": {"shortest_A": 3.37}, "Ta-Cu": {"shortest_A": 2.45, "within_3.32_A": {"per_nm2": 50.3, "mean_A": 2.82}}}, "atoms_at_the_interface": {"TaN": {"Ta": {"atoms": 9, "mean_bader_charge_e": 1.27, "mean_hirshfeld_moment_muB": 0.0}}, "upper Cu": {"Cu": {"atoms": 13, "mean_bader_charge_e": -0.25, "mean_hirshfeld_moment_muB": 0.0}}}}, "the leads' deeper relaxed planes": {"lower Rh": {"Rh": {"atoms": 24, "mean_bader_charge_e": -0.01, "mean_hirshfeld_moment_muB": -0.06}}, "upper Cu": {"Cu": {"atoms": 26, "mean_bader_charge_e": 0.0, "mean_hirshfeld_moment_muB": 0.0}}}, "net_bader_charge_e_per_nm2": {"lower Rh": -7.9, "TaN": 12.5, "upper Cu": -4.5}}, "notes": ["These values are for the TaN's ideal Ta face. The lowest form that we found with N moved out from beneath such a face (3 N at the upper face, where each plane has 9 sites) is 0.41 J/m² lower in r²SCAN (10% of that interface's work). Its resistance in fΩ m² is 2.55 in r²SCAN, 2.36 in PBEsol and 2.67 in LAK. Parting that form where it has such N takes 2.42 J/m² in r²SCAN, counted to bare TaN that keeps the moved N, and not to the ideal bare face, which mostly lies higher. Some atoms of a conductor's face have also moved by over 1 Å in it.", "The TaN is partly rebuilt, with its atoms 0.2 Å from its crystal's sites on average, and up to 1.6 Å.", "In DFT's relaxation some atoms moved beyond the bounds that the search had kept, so a layer is partly rebuilt or mixed.", "r²SCAN found moments of up to 0.3 μB in the stack, 0.4 μB in the lower half of cut 1 and 0.3 μB in the lower half of cut 2, counting the slab's far faces. The other methods' single points lost them, so those moments may be an artefact of r²SCAN."], "structure": {"about": "The relaxed slab. Its first 24 atoms and its next 26 are perfect crystal, which the lower and the upper lead continue.", "cell_A": [[9.2132, 0.0, 0.0], [-4.6066, 7.9789, 0.0], [0.0, 0.0, 43.0]], "atoms_A": [["Rh", -3.071, 5.319, 8.707], ["Rh", 1.536, 0.0, 8.707], ["Rh", 1.536, 2.66, 8.707], ["Rh", 1.536, 5.319, 8.707], ["Rh", 6.142, 0.0, 8.707], ["Rh", 6.142, 2.66, 8.707], ["Rh", -0.768, 3.989, 8.707], ["Rh", -0.768, 6.649, 8.707], ["Rh", 3.839, 1.33, 8.707], ["Rh", 3.839, 3.989, 8.707], ["Rh", 3.839, 6.649, 8.707], ["Rh", -0.768, 1.33, 8.707], ["Rh", -3.839, 6.649, 6.5], ["Rh", 0.768, 1.33, 6.5], ["Rh", 0.768, 3.989, 6.5], ["Rh", 0.768, 6.649, 6.5], ["Rh", 5.374, 1.33, 6.5], ["Rh", 5.374, 3.989, 6.5], ["Rh", -1.536, 5.319, 6.5], ["Rh", 3.071, 0.0, 6.5], ["Rh", 3.071, 2.66, 6.5], ["Rh", 3.071, 5.319, 6.5], ["Rh", 7.678, 0.0, 6.5], ["Rh", -1.536, 2.66, 6.5], ["Cu", 7.445, 1.3, 33.594], ["Cu", 0.713, 0.686, 33.594], ["Cu", 3.193, 0.073, 33.594], ["Cu", 1.067, 7.438, 33.594], ["Cu", 3.547, 6.824, 33.594], ["Cu", -3.185, 6.21, 33.594], ["Cu", -0.705, 5.596, 33.594], ["Cu", 1.776, 4.983, 33.594], ["Cu", 4.256, 4.369, 33.594], ["Cu", 6.737, 3.755, 33.594], ["Cu", 0.004, 3.141, 33.594], ["Cu", 2.484, 2.528, 33.594], ["Cu", 4.965, 1.914, 33.594], ["Cu", 6.028, 0.891, 35.642], ["Cu", 8.508, 0.277, 35.642], ["Cu", -2.831, 7.642, 35.642], ["Cu", -0.35, 7.029, 35.642], ["Cu", 2.13, 6.415, 35.642], ["Cu", 4.611, 5.801, 35.642], ["Cu", -2.122, 5.187, 35.642], ["Cu", 0.358, 4.573, 35.642], ["Cu", 2.839, 3.96, 35.642], ["Cu", 5.319, 3.346, 35.642], ["Cu", -1.413, 2.732, 35.642], ["Cu", 1.067, 2.118, 35.642], ["Cu", 3.547, 1.505, 35.642], ["Rh", -0.739, 1.384, 15.48], ["Rh", -0.855, 4.009, 15.336], ["Rh", -0.719, 6.678, 15.433], ["Rh", 3.816, 1.388, 15.396], ["Rh", 3.905, 4.02, 15.351], ["Rh", 3.804, 6.673, 15.38], ["Rh", -3.056, 7.913, 15.169], ["Rh", 1.515, 2.633, 15.381], ["Rh", 1.554, 5.226, 15.24], ["Rh", 6.142, -0.005, 15.385], ["Rh", 6.122, 5.293, 15.378], ["Rh", 7.663, 2.654, 13.163], ["Rh", -1.531, 5.344, 13.077], ["Rh", 3.107, 0.012, 13.087], ["Rh", 3.078, 2.676, 13.085], ["Rh", 3.085, 5.33, 13.094], ["Rh", 7.674, 0.026, 13.09], ["Rh", 0.776, 1.32, 13.083], ["Rh", 0.745, 3.96, 13.073], ["Rh", 0.78, 6.637, 13.106], ["Rh", 5.387, 1.348, 13.171], ["Rh", 5.4, 3.964, 13.112], ["Rh", 5.354, 6.627, 13.069], ["Rh", -2.302, 3.987, 10.896], ["Rh", -2.306, 6.652, 10.877], ["Rh", 2.309, 1.332, 10.879], ["Rh", 2.306, 3.992, 10.883], ["Rh", 2.299, 6.658, 10.885], ["Rh", 6.903, 1.338, 10.904], ["Rh", -0.005, 2.657, 10.88], ["Rh", -0.002, 5.315, 10.88], ["Rh", 4.611, 0.0, 10.886], ["Rh", 4.611, 2.657, 10.894], ["Rh", 4.607, 5.314, 10.879], ["Rh", -0.006, 0.005, 10.879], ["Ta", -1.67, 5.612, 17.518], ["Ta", 1.397, 5.912, 17.543], ["Ta", 4.613, 5.665, 17.536], ["Ta", 6.122, 2.588, 15.974], ["Ta", -0.061, 3.127, 17.544], ["Ta", 2.975, 3.121, 17.517], ["Ta", 4.601, 0.427, 17.658], ["Ta", 7.524, 0.388, 17.672], ["Ta", 1.358, 0.498, 17.484], ["N", -1.494, 4.037, 18.912], ["N", 1.45, 3.991, 18.799], ["N", 4.368, 4.04, 18.888], ["N", 6.06, 2.015, 17.971], ["N", -0.037, 1.439, 18.898], ["N", 2.925, 1.4, 18.78], ["N", -0.165, 6.607, 18.888], ["N", 2.967, 6.514, 18.832], ["N", -3.061, 6.725, 18.766], ["Ta", 6.034, 4.855, 19.956], ["Ta", 0.02, 4.878, 20.211], ["Ta", 2.828, 4.852, 20.196], ["Ta", 4.691, 2.205, 19.882], ["Ta", 7.404, 2.179, 19.869], ["Ta", 1.501, 2.236, 20.244], ["Ta", -1.571, 7.698, 20.119], ["Ta", 1.44, 7.631, 20.066], ["Ta", 4.5, 7.523, 19.898], ["N", 6.092, 3.125, 21.381], ["N", -0.276, 3.035, 21.269], ["N", 3.252, 3.125, 21.361], ["N", 4.61, 0.484, 21.464], ["N", 7.649, 0.459, 21.393], ["N", 1.328, 0.299, 21.346], ["N", -1.691, 5.808, 21.215], ["N", 1.519, 5.974, 21.512], ["N", 4.506, 5.803, 21.315], ["Ta", 4.64, 4.083, 22.73], ["Ta", -1.543, 4.126, 22.674], ["Ta", 1.466, 3.98, 22.526], ["Ta", 2.915, 1.365, 22.482], ["Ta", 6.149, 1.388, 22.785], ["Ta", 0.027, 1.429, 22.634], ["Ta", -3.123, 6.554, 22.705], ["Ta", -0.176, 6.518, 22.664], ["Ta", 3.106, 6.674, 22.793], ["N", 4.463, 2.209, 23.847], ["N", 7.765, 2.314, 23.977], ["N", 1.522, 2.286, 23.955], ["N", -1.561, 7.627, 23.867], ["N", 1.415, 7.519, 23.856], ["N", 4.68, 7.674, 23.956], ["N", 6.218, 4.829, 24.12], ["N", 0.035, 4.792, 24.018], ["N", 2.913, 4.812, 23.899], ["Ta", 3.095, 3.131, 25.236], ["Ta", 6.09, 3.011, 25.17], ["Ta", 0.011, 3.087, 25.383], ["Ta", 1.594, 0.491, 25.216], ["Ta", 4.61, 0.485, 25.195], ["Ta", 7.632, 0.431, 25.153], ["Ta", 4.564, 5.782, 25.043], ["Ta", -1.536, 5.851, 25.204], ["Ta", 1.508, 5.84, 25.206], ["Cu", 2.226, 2.132, 27.453], ["Cu", 4.736, 1.964, 27.372], ["Cu", 7.202, 1.698, 27.407], ["Cu", 0.238, 0.726, 27.373], ["Cu", -1.358, 7.867, 27.373], ["Cu", 1.201, 7.595, 27.363], ["Cu", 3.426, 6.694, 27.291], ["Cu", -3.268, 6.397, 27.273], ["Cu", -0.248, 5.615, 27.446], ["Cu", 1.972, 4.602, 27.397], ["Cu", 4.425, 4.35, 27.294], ["Cu", -2.247, 4.131, 27.33], ["Cu", -0.015, 3.172, 27.835], ["Cu", 1.038, 2.059, 29.634], ["Cu", 3.536, 1.461, 29.499], ["Cu", 5.985, 0.92, 29.489], ["Cu", 8.387, 0.261, 29.482], ["Cu", -2.889, 7.683, 29.413], ["Cu", -0.32, 7.054, 29.502], ["Cu", 2.114, 6.362, 29.424], ["Cu", 4.606, 5.804, 29.406], ["Cu", -2.086, 5.285, 29.458], ["Cu", 0.412, 4.607, 29.645], ["Cu", 2.903, 3.866, 29.486], ["Cu", 5.37, 3.371, 29.417], ["Cu", -1.476, 2.763, 29.628], ["Cu", -0.379, 1.688, 31.588], ["Cu", 2.138, 1.073, 31.572], ["Cu", 4.603, 0.482, 31.562], ["Cu", 2.459, 7.831, 31.538], ["Cu", 4.95, 7.228, 31.509], ["Cu", -1.785, 6.636, 31.531], ["Cu", 0.713, 6.033, 31.579], ["Cu", 3.192, 5.388, 31.509], ["Cu", 5.666, 4.786, 31.505], ["Cu", -1.077, 4.186, 31.583], ["Cu", 1.438, 3.542, 31.587], ["Cu", 3.917, 2.931, 31.54], ["Cu", 6.347, 2.319, 31.573]]}, "forms_with_N_moved_into_an_interface": {"method": "A separate search moved N from the plane just beneath either Ta face into the interface, and left vacancies. An N counts as moved if it ends beyond the outer Ta plane's mean height. In 495 relaxations, the learned potentials PET-MAD-XS and PET-MAD varied how many moved, their places and the crystals' translation. r²SCAN relaxed their lowest form for 4 counts of moved N. The share between the two faces is the potentials' choice, and an energy covers both. N wasn't taken from deeper planes or dissolved in a neighbour, so a lower form may well exist, and no barrier was calculated. The single points, transmissions and partings are made as for the given form, and the last two only where this one is lower.", "r²SCAN_energy_over_the_lowest_ideal_form_on_the_relaxations'_k_points_J_m2": {"0 N at the lower face and 1 at the upper": -0.18, "0 N at the lower face and 2 at the upper": -0.41, "0 N at the lower face and 3 at the upper": -0.42, "0 N at the lower face and 4 at the upper": 0.07}, "the_lowest": {"form": "At TaN | upper Cu, 3 N, for a plane's 9, lie 0.8 to 1.1 Å beyond the mean height of the TaN's outer Ta plane, and 1.9 to 2.1 Å from the nearest atom (Cu) of the other material. Some atoms of a conductor's face have also moved by over 1 Å in it.", "single_point_energy_over_the_given_form_J_m2": {"r²SCAN": -0.41, "PBEsol": -0.18, "RPBE": -0.38}, "specific_resistance_fOhm_m2": {"r²SCAN": 2.55, "PBEsol": 2.36, "LAK": 2.67}, "work_of_adhesion_with_the_moved_N_left_on_the_TaN_J_m2": {"TaN | upper Cu": {"r²SCAN": 2.42, "PBEsol": 2.65, "RPBE": 1.71}}, "notes": ["Its work is counted to a bare face that keeps that N, whereas the given form's is counted to the ideal one. So it can be the smaller though this stack is lower, and a cut that takes the N from the TaN wasn't tried.", "The TaN's distortion and the other material's face can change too, so the changes in energy and resistance needn't be the moved N's alone.", "r²SCAN gives this form or the given one moments, in separate searches, so part of their difference may be one of magnetic state."], "structure": {"about": "The relaxed slab. Its first 24 atoms and its next 26 are perfect crystal, which the lower and the upper lead continue.", "cell_A": [[9.2132, 0.0, 0.0], [-4.6066, 7.9789, 0.0], [0.0, 0.0, 43.0]], "atoms_A": [["Rh", -3.071, 5.319, 8.707], ["Rh", 1.536, 0.0, 8.707], ["Rh", 1.536, 2.66, 8.707], ["Rh", 1.536, 5.319, 8.707], ["Rh", 6.142, 0.0, 8.707], ["Rh", 6.142, 2.66, 8.707], ["Rh", -0.768, 3.989, 8.707], ["Rh", -0.768, 6.649, 8.707], ["Rh", 3.839, 1.33, 8.707], ["Rh", 3.839, 3.989, 8.707], ["Rh", 3.839, 6.649, 8.707], ["Rh", -0.768, 1.33, 8.707], ["Rh", -3.839, 6.649, 6.5], ["Rh", 0.768, 1.33, 6.5], ["Rh", 0.768, 3.989, 6.5], ["Rh", 0.768, 6.649, 6.5], ["Rh", 5.374, 1.33, 6.5], ["Rh", 5.374, 3.989, 6.5], ["Rh", -1.536, 5.319, 6.5], ["Rh", 3.071, 0.0, 6.5], ["Rh", 3.071, 2.66, 6.5], ["Rh", 3.071, 5.319, 6.5], ["Rh", 7.678, 0.0, 6.5], ["Rh", -1.536, 2.66, 6.5], ["Cu", -0.269, 7.378, 33.79], ["Cu", 2.212, 6.764, 33.79], ["Cu", 4.692, 6.15, 33.79], ["Cu", -2.04, 5.536, 33.79], ["Cu", 0.44, 4.922, 33.79], ["Cu", 2.921, 4.309, 33.79], ["Cu", 5.401, 3.695, 33.79], ["Cu", -1.332, 3.081, 33.79], ["Cu", 1.149, 2.467, 33.79], ["Cu", 3.629, 1.854, 33.79], ["Cu", 6.11, 1.24, 33.79], ["Cu", 8.59, 0.626, 33.79], ["Cu", 1.858, 0.012, 33.79], ["Cu", -1.686, 6.968, 35.839], ["Cu", 0.795, 6.355, 35.839], ["Cu", 3.275, 5.741, 35.839], ["Cu", 5.755, 5.127, 35.839], ["Cu", -0.977, 4.513, 35.839], ["Cu", 1.503, 3.9, 35.839], ["Cu", 3.984, 3.286, 35.839], ["Cu", 6.464, 2.672, 35.839], ["Cu", -0.269, 2.058, 35.839], ["Cu", 2.212, 1.445, 35.839], ["Cu", 4.692, 0.831, 35.839], ["Cu", 7.173, 0.217, 35.839], ["Cu", -4.166, 7.582, 35.839], ["Rh", -0.759, 1.383, 15.428], ["Rh", -0.767, 4.017, 15.557], ["Rh", -0.78, 6.697, 15.441], ["Rh", 3.879, 1.329, 15.46], ["Rh", 3.813, 4.035, 15.415], ["Rh", 3.866, 6.643, 15.393], ["Rh", -3.129, 7.959, 15.432], ["Rh", 1.586, 2.611, 15.226], ["Rh", 1.49, 5.293, 15.397], ["Rh", 1.601, 7.936, 15.221], ["Rh", 6.096, 2.655, 15.446], ["Rh", -1.55, 2.669, 13.107], ["Rh", -1.532, 5.322, 13.196], ["Rh", 3.064, 0.018, 13.107], ["Rh", 3.102, 2.659, 13.074], ["Rh", 3.044, 5.325, 13.088], ["Rh", 7.71, 0.01, 13.072], ["Rh", 0.752, 1.325, 13.09], ["Rh", 0.766, 3.973, 13.095], ["Rh", 0.755, 6.632, 13.092], ["Rh", 5.375, 1.314, 13.094], ["Rh", 5.371, 3.99, 13.161], ["Rh", -3.837, 6.634, 13.118], ["Rh", -2.307, 4.002, 10.905], ["Rh", -2.304, 6.646, 10.902], ["Rh", 2.301, 1.33, 10.887], ["Rh", 2.306, 3.991, 10.881], ["Rh", 2.306, 6.653, 10.882], ["Rh", 6.907, 1.34, 10.889], ["Rh", -0.011, 2.667, 10.887], ["Rh", 0.01, 5.319, 10.869], ["Rh", -0.008, 7.971, 10.885], ["Rh", 4.605, 2.647, 10.863], ["Rh", 4.61, 5.317, 10.896], ["Rh", -0.001, 0.011, 10.858], ["Ta", 2.724, 0.187, 17.577], ["Ta", 5.677, 0.398, 17.509], ["Ta", 8.855, 0.16, 17.536], ["Ta", -3.064, 5.305, 15.275], ["Ta", -0.347, 5.617, 17.655], ["Ta", 2.779, 5.593, 17.551], ["Ta", 4.3, 2.969, 17.63], ["Ta", 7.274, 2.934, 17.673], ["Ta", 1.074, 3.032, 17.534], ["N", -1.858, 6.521, 18.933], ["N", 1.217, 6.565, 18.642], ["N", 4.17, 6.523, 18.965], ["N", 5.777, 4.023, 18.594], ["N", -0.392, 3.821, 19.005], ["N", 2.664, 3.829, 18.889], ["N", 4.166, 1.175, 18.969], ["N", 7.329, 1.144, 18.869], ["N", 1.146, 1.192, 18.612], ["Ta", -3.448, 7.471, 20.059], ["Ta", -0.209, 7.325, 20.167], ["Ta", 2.544, 7.368, 20.149], ["Ta", 4.367, 4.665, 20.027], ["Ta", -2.057, 4.682, 20.043], ["Ta", 1.152, 4.877, 20.107], ["Ta", 2.522, 1.999, 20.099], ["Ta", 5.769, 2.211, 20.071], ["Ta", -0.22, 1.971, 20.139], ["N", 5.804, 5.682, 21.414], ["N", -0.439, 5.502, 21.427], ["N", 2.745, 5.602, 21.403], ["N", 4.179, 2.898, 21.398], ["N", 7.328, 2.946, 21.407], ["N", 1.234, 3.093, 21.443], ["N", 2.725, 0.277, 21.4], ["N", 5.843, 0.459, 21.473], ["N", 8.782, 0.177, 21.438], ["Ta", 4.258, 6.356, 22.796], ["Ta", -1.759, 6.557, 22.771], ["Ta", 1.091, 6.558, 22.713], ["Ta", 2.846, 3.917, 22.797], ["Ta", 5.685, 3.887, 22.755], ["Ta", -0.348, 3.689, 22.78], ["Ta", 1.079, 1.236, 22.719], ["Ta", 4.252, 1.046, 22.766], ["Ta", 7.462, 1.252, 22.817], ["N", 4.28, 4.723, 26.233], ["N", -1.891, 4.698, 23.931], ["N", 1.196, 4.732, 23.931], ["N", 2.7, 2.079, 23.93], ["N", 5.797, 2.072, 23.938], ["N", -0.327, 2.061, 26.259], ["N", -3.425, 7.387, 23.929], ["N", -0.354, 7.378, 26.004], ["N", 2.73, 7.387, 23.945], ["Ta", 2.751, 5.608, 25.186], ["Ta", 5.783, 5.582, 25.155], ["Ta", -0.348, 5.621, 25.131], ["Ta", 1.176, 2.955, 25.18], ["Ta", 4.261, 2.977, 25.164], ["Ta", 7.348, 2.931, 25.198], ["Ta", 8.895, 0.303, 25.19], ["Ta", 2.741, 0.29, 25.134], ["Ta", 5.786, 0.281, 25.151], ["Cu", 8.484, 0.688, 27.798], ["Cu", -2.876, 7.88, 27.599], ["Cu", -0.282, 7.369, 27.851], ["Cu", 2.164, 6.907, 27.526], ["Cu", 4.551, 6.277, 27.538], ["Cu", -1.964, 5.509, 27.505], ["Cu", 0.584, 4.901, 27.555], ["Cu", 2.863, 4.149, 27.558], ["Cu", 5.54, 3.725, 27.523], ["Cu", -1.231, 3.17, 27.78], ["Cu", 1.175, 2.347, 27.772], ["Cu", 3.555, 1.76, 27.513], ["Cu", 6.07, 1.387, 27.582], ["Cu", 7.108, 0.225, 29.714], ["Cu", -4.209, 7.571, 29.708], ["Cu", -1.726, 6.956, 29.724], ["Cu", 0.816, 6.34, 29.719], ["Cu", 3.244, 5.726, 29.627], ["Cu", 5.742, 5.155, 29.615], ["Cu", -0.949, 4.581, 29.695], ["Cu", 1.518, 3.882, 29.694], ["Cu", 4.005, 3.272, 29.627], ["Cu", 6.471, 2.713, 29.694], ["Cu", -0.266, 2.068, 29.806], ["Cu", 2.242, 1.389, 29.701], ["Cu", 4.697, 0.861, 29.719], ["Cu", 1.139, 7.786, 31.766], ["Cu", 3.609, 7.165, 31.742], ["Cu", -3.121, 6.55, 31.746], ["Cu", -0.627, 5.951, 31.764], ["Cu", 1.863, 5.326, 31.744], ["Cu", 4.334, 4.717, 31.708], ["Cu", 6.814, 4.122, 31.733], ["Cu", 0.085, 3.511, 31.765], ["Cu", 2.572, 2.87, 31.735], ["Cu", 5.042, 2.277, 31.744], ["Cu", 7.506, 1.649, 31.766], ["Cu", 0.801, 1.022, 31.766], ["Cu", 3.273, 0.42, 31.763]]}}}, "run_times": ["r²SCAN relaxation of a bulk crystal, in our DFT code, 3 runs (1 to 2 atoms): 4 to 6 s each on 8 vCPUs (AMD EPYC).", "r²SCAN relaxation of the bulk crystals on their common plane lattice, in our DFT code (2 atoms): 39 s on 8 vCPUs (AMD EPYC).", "search for the stack's forms with the learned potentials PET-MAD-XS and PET-MAD, 4 runs (188 atoms): 992 to 2,973 s each on 16 vCPUs (AMD EPYC).", "r²SCAN relaxation of the stack, in our DFT code, 7 runs (186 to 188 atoms): 46 to 298 s each on one H200.", "r²SCAN single point of a strained bulk crystal, in our DFT code, 2 runs (1 atoms): 21 s each on 8 vCPUs (AMD EPYC).", "r²SCAN single point, in our DFT code, 5 runs (60 to 187 atoms): 33 to 287 s each on one H200.", "r²SCAN relaxation of one of the parted halves, in our DFT code, 4 runs (60 to 128 atoms): 9 to 48 s each on one H200.", "PBEsol relaxation of a bulk crystal, in our DFT code, 2 runs (1 atoms): 5 to 6 s each on 8 vCPUs (AMD EPYC).", "PBEsol single point, in our DFT code, 3 runs (60 to 187 atoms): 21 to 69 s each on one H100.", "RPBE relaxation of a bulk crystal, in our DFT code, 2 runs (1 atoms): 5 to 6 s each on 8 vCPUs (AMD EPYC).", "RPBE single point, in our DFT code, 5 runs (60 to 187 atoms): 18 to 61 s each on one H200.", "PBEsol single point, in our DFT code, 4 runs (65 to 187 atoms): 20 to 67 s each on one H200.", "PBEsol single point of a strained bulk crystal, in our DFT code (1 atoms): 19 s on 16 vCPUs (AMD EPYC).", "RPBE single point of a strained bulk crystal, in our DFT code (1 atoms): 14 s on 16 vCPUs (AMD EPYC).", "r²SCAN transmission in our DFT code (312 atoms): 193 s on one H200.", "PBEsol transmission in our DFT code (312 atoms): 178 s on one H200.", "LAK transmission in our DFT code, 2 runs (312 atoms): 266 to 565 s each on one H100.", "search for forms with N moved into an interface with the learned potentials PET-MAD-XS and PET-MAD (187 atoms): 1,485 s on 16 vCPUs (Intel Xeon).", "r²SCAN relaxation of the stack, in our DFT code, 4 runs (187 atoms): 80 to 109 s each on one H100.", "r²SCAN single point, in our DFT code, 2 runs (122 to 187 atoms): 246 to 463 s each on one H100.", "RPBE single point, in our DFT code, 2 runs (122 to 187 atoms): 55 to 75 s each on one H100.", "r²SCAN relaxation of one of the parted halves, in our DFT code, 2 runs (65 to 122 atoms): 17 to 39 s each on one H100.", "r²SCAN single point, in our DFT code (65 atoms): 2,188 s on 16 vCPUs (AMD EPYC 9755).", "PBEsol single point, in our DFT code (65 atoms): 704 s on 16 vCPUs (AMD EPYC 9755).", "RPBE single point, in our DFT code (65 atoms): 766 s on 16 vCPUs (AMD EPYC 9755).", "r²SCAN transmission in our DFT code (312 atoms): 224 s on one H100.", "PBEsol transmission in our DFT code (312 atoms): 251 s on one H100."]}